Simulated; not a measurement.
{"film": "Rh", "face": "Rh(111)", "precursor": "Rh(cod)Cp", "co_reactants": ["O2"], "abbreviations": {"cod": "1,5-cyclooctadiene, C8H12", "CpH": "cyclopentadiene, C5H6", "Cp": "cyclopentadienyl, C5H5"}, "about": "A calculated cycle of thermal atomic layer deposition (ALD), in growth on one face of the film itself, so it says nothing of nucleation on another material. Its values are calculated, and use a measurement only where they say so. The precursor and the process may never have been tried, and volatility wasn't calculated. * marks an adsorbed species, (g) a gas and (s) a solid. Formulas show which atoms are joined, and no multiple bonds.", "caveat": "In rev-vdW-DF2's tests of this slab with Cl, CO and an adatom, a finer k-mesh than the energies' moved an energy of adsorption by up to 0.01 eV (0.6%), a wider cell (where the site was the same) by 0.04 eV (2.1%), and more held layers by 0.06 eV (3.0%), where the percentages are of those energies' mean size. The clean slab has no moment in rev-vdW-DF2, but r²SCAN+rVV10 has a magnetic state that is 3 meV an atom lower, which isn't used.", "series": ["Thermal ALD on Rh(111) with O2, in which the metal's precursor changes", "Thermal ALD on Rh(111) from Rh(cod)Cp, in which the co-reactant changes", "Thermal ALD from Rh(cod)Cp and O2, in which the film or its face changes"], "conditions": "Rh(cod)Cp at 10 Pa for 2 s, then O2 at 100 Pa for 10 s, each followed by 5 s in vacuum.", "method": {"slab": "The slab was cut from the crystal at rev-vdW-DF2's lattice (a = 3.811 Å), and is 6.6 Å thick, with its lowest 50% of atoms held.", "dft": "Plane-wave PAW DFT in our DFT code. Each adsorbed fragment and each step was calculated alone on a slab about 11 to 14 Å wide. Learned potentials proposed poses and paths, and rev-vdW-DF2 gave the structures and the adsorbates' harmonic vibrations. r²SCAN+rVV10, optB88-vdW and RPBE are single points on those. optB88-vdW is close kin to rev-vdW-DF2, so their agreement shows little. RPBE has no dispersion, and can leave a molecule unbound on those structures, which acts as a false barrier to its landing, so its kinetics means little for bulky precursors. r²SCAN+rVV10 would make this slab a magnet, so for states with a moment it ran without spin, and rev-vdW-DF2's change with spin was added. ", "network": "The steps were listed by rule: the loss of each ligand, the scissions of small fragments, chosen transfers of H and of ligands, and the ways to volatile products. A step outside that list may be faster. A metal complex or silane that any of our cycles doses is taken only in the pose in which it lands, even where a step makes it on the face. Some have a form that is lower by 0.2 to about 2 eV, so such a step can be far too slow. A larger ligand breaks down only by the one or two routes that a rough search with the learned potential PET-MAD found easiest, and takes H in one order. That choice matters: for one Ru precursor, adding other cycles' carbon fragments cut the growth 7 to 600 times, and the precursor's own deposition thousands of times.", "rates": "Harmonic transition-state theory, on the adsorbates' own modes less a saddle's lowest, with those under 50 cm⁻¹ raised to that, and ideal gases with their full entropy. There's no tunnelling, and equivalent paths count once. Diffusion and a molecule's landing in its adsorbed state are assumed to have no barrier. An atom joins or leaves a solid, with no barrier, as a bare adatom. On a flat face a lone one usually lies well above the solid, so the last ligand may leave more easily at a real step or island. A metal atom can also do so with one of the face's O, as at a kink, and in a further run with one halogen. Either can give etching, which may or may not be real. Where DFT's layers of a compound film's own elements, or of Al or Zn, gather into islands, atoms also pass straight between those and the solids, which can speed etching as well as growth, though a step's values are a lone adatom's. Other atoms first have to leave theirs.", "simulation": "Our own mean-field rate equations, with 15 sites a nm² and nothing fitted to measurements, ran from the clean face for up to 100 cycles. Residues can go on building up for thousands, so even a growth that isn't marked as still changing may later fall, or stop. By-products never return, one with a metal, Si or B but no C or H leaves no faster than its vapour pressure in that functional allows (where it isn't also a reactant, and the calculated solids and 100 Pa of O2 can make it up; RPBE's is often many powers of ten above the others', and can give false etching), and the face keeps its structure. In a cycle, residues stay on top and block the face, and a solid that their chemical potentials favour is only noted. The precursor was also run by itself, on the steps that all its cycles on this face share, and once more with its metal's carbides, nitrides, oxides and phosphides free to grow and one atomic layer of the film within reach. Any carbon of its own can also become graphite, with no barrier, in a third such run, and in no other. In those three its own O, and its N except on a nitride, are crowded as its other fragments are. No other solid has a surface of its own, so the model can miss the growth of an oxide that ends a real window. The cycles ended sooner only where they repeated exactly, or were very slow to integrate. Any others are marked as still changing if their deposit varied by over 5% plus 0.005 atoms a nm² in the last 30, unless they swing. A swing's mean can depend on the time steps. Bare foreign adatoms that are under 1e-20 a site name no solid, unless the face also holds islands of them, or bare carbon chains.", "crowding": "A fragment's binding weakens as in DFT's layers of it, or of one with the same two or more atoms other than H, and steeply beyond the densest, which a small cell can make too sharp for a large ligand. Any other, and NH3, is raised by the layer's spreading pressure times its van der Waals footprint, and if it's volatile by at most its binding. Any attraction in DFT's layers is left out, unless single atoms gather into islands. A gas with a calculated vapour pressure counts as volatile above 1e-4 Pa, a sharp switch that can itself start or stop the growth. Only this cycle's own layers lend their curves, so another cycle on this face may crowd the same fragment differently. A molecule that may lie on top of the layer takes almost no room, so one that evaporates slowly can pile up past a layer. A metal complex's saddle is raised as its reactants are, and any other by the mean of its two sides. There are no hydrogen bonds between unlike species, so NH3 and H2O are hindered too much. In 5678 of our rev-vdW-DF2 calculations of a fragment or a saddle in a layer of another, made after this rule was chosen, the mean rise was 0.52 eV, and 0.80 eV by this rule, whose mean error was 0.50 eV (77% of the rises' mean size). 40% of those layers were of O, CO, Cl or F, and 75% on pure metals. A full layer can jam, since a step's products need their whole size in it, which can give a false lack of growth. Growth can be very sensitive to those sizes: making one residue 7% smaller cut one cycle's a hundredfold, and giving fragments that differ only in H their own sizes, in place of one, moved some onsets by over 200 K, in several functionals alike. The model also assumes that H crowds only H, that bare metal atoms crowd only each other, that a co-reactant's own O, N, halogen, Si, B, Al or Zn species crowd only each other (but for O beside a halide or oxide precursor), and that all the rest crowd each other. In DFT's layers those groups do crowd each other. The assumption stands in for a real layer's defects and for reactions on top of it, so the groups' amounts can add up to more than a real face holds. One further run has a single group. Where a layer was calculated in two cells, and its lone fragment binds more strongly in the wider one than in the narrower, that gain counts as part of the crowding here, also for the fragments that take its curve, and so isn't in the printed steps."}, "checks_against_measurements": ["This model missed our pass mark against published processes (70% of each outcome right, and temperatures within 50 K, better than guessing their median and 75% in order). So did an earlier version, whose cases guided its changes. It ran at its own doses, on flat faces, and is fitted to no case, but wasn't built blind to any. Growth counted, self-limited or not, at any temperature that the paper tried, unless one foreign solid stayed favoured. The figures are rev-vdW-DF2's. Its new cases are too few for a pass. Of 6 processes that grew the metal, it grew it in 3, but all of those are just old cases with one more dose. In 6 that grew an oxide or a nitride, it grew no metal, but nothing else either. For 7 precursors, its temperatures of decomposition were a mean 219 K from the published ones (42% of the absolute temperature; +162 K with its sign), or 120 K (23%; +40 K) if their carbon can become graphite, against 85 K for guessing their median. Many of the published ones are only upper bounds, and one is disputed. On the old cases, which are no test of the changes, it grew the metal in 19 of the 24 that did (RPBE in 4, and rev-vdW-DF2 in 2 if every adsorbate crowds every other), and wrongly in 3 of the 11 that didn't. It was off by 78 K (16%; +58 K) in 18 lowest reported temperatures of growth, against 47 K for guessing, and by 267 K (50%; +255 K) in 8 of decomposition, or 126 K (24%; +37 K) with graphite, against 86 K. Temperatures outside 50 to 650 °C count as those ends, and without graphite 9 of the 15 precursors didn't decompose below 650 °C. Most of the processes that grew the metal burn the ligands of Ru, Rh or Ir, and none confirms the model's growth from a chloride, or of a silicide or an aluminide.", "Against the tabulated enthalpies of 26 whole reactions of 12 precursors (halides, carbonyls and RuO₄), for each molecule of precursor, the mean absolute error was 1.57 eV (47% of the mean size) in rev-vdW-DF2, 1.59 (47%) in r²SCAN+rVV10, 1.94 (57%) in optB88-vdW and 1.76 (52%) in RPBE. Every one was too far uphill in every method, so the methods' spread doesn't show this error. VASP repeated three of them in all but RPBE, and was a further 0.05 to 0.36 eV uphill (2% to 13% of the error). In rev-vdW-DF2, 93 differences between them of over 0.3 eV (5.1 on average) were 15% off, and 95% had the right sign. So rev-vdW-DF2 missed our pass mark (0.5 eV and 15%). For 3 that burn two precursors' ligands, the mean absolute error was 5.53 eV (8.9% of the mean size) in rev-vdW-DF2, 4.46 (7.1%) in r²SCAN+rVV10, 5.67 (9.1%) in optB88-vdW and 4.88 (7.8%) in RPBE. So rev-vdW-DF2 missed our pass mark (the same).", "Against 15 barriers of small molecules on Ru, Rh, Ir and NiAl, derived from measurements (three are those of functionals that match molecular beams, one of them RPBE), the mean absolute error was 0.41 eV (46% of the mean size) in rev-vdW-DF2, 0.50 (55%) in r²SCAN+rVV10, 0.35 (39%) in optB88-vdW and 0.16 (18%) in RPBE. On average rev-vdW-DF2 put the 7 from the gas 0.56 eV (77%) too low, the 5 splittings on the surface 0.29 eV (31%) too low and the 3 recombinations 0.28 eV (22%) too high. In rev-vdW-DF2, 29 differences between them of over 0.2 eV (0.87 on average) were 58% off, and 86% had the right sign. So rev-vdW-DF2 missed our pass mark (0.2 eV and 25%, with differences under 50% off and 85% right in sign). RPBE met it. Trends between faces are barely tested. No measured case had a halogen, a precursor or a large ligand, or was on Mo or a silicide.", "Against 9 binding energies of H, O and small molecules on Ru, Rh and Ir, derived from measurements, the mean absolute error was 0.33 eV (29% of the mean size) in rev-vdW-DF2, 0.49 (43%) in r²SCAN+rVV10, 0.33 (29%) in optB88-vdW and 0.29 (25%) in RPBE. In rev-vdW-DF2, all of them were too strong. RPBE's error is mostly that of NH₃ and two alkanes, which it binds too weakly or not at all. In rev-vdW-DF2, 7 differences between them of over 0.2 eV (0.61 on average) were 25% off, and 100% had the right sign. So rev-vdW-DF2 missed our pass mark (0.2 eV and 25%, with differences under 50% off and 85% right in sign). Trends between faces are barely tested. No measured case had a halogen, a precursor or a large ligand, or was on Mo or a compound."], "this_network": {"fragments": 103, "steps": {"with a saddle": 180, "with an estimated top": 8, "left out for want of a value": 1}, "layers": 13, "left_out": ["CH2* + O* → CH* + OH*"]}, "how_steps_are_given": "Each functional's list is the reaction energy and the barrier (electronic, in eV), and log10 of the rate constant per second at 200, 300 and 400 °C. All are for the bare face, and count from reactants that lie apart, so crowding changes them. A rate is the constant times each reactant's coverage, and a landing's is for one site at its dose's pressure. The bonds and the prefactor are rev-vdW-DF2's, and the prefactor goes with the electronic barrier at 300 °C. The lists of fastest steps rank only scissions, chosen transfers and desorption, and not additions or most other reverse steps, which may be faster.", "cycle": {"simulation": "rev-vdW-DF2's at 300 °C", "outcome": "self-limited growth", "its last cycle's balance for each Rh atom, to two figures, without traces but with side reactions, which an endless supply of gas can make huge": "Rh(cod)Cp(g) + 15 O2(g) → Rh(s) + 12 CO2(g) + 0.52 CO(g) + 3.4 H2(g) + 5.1 H2O(g)", "route": "One closed route along that cycle's net flows, for one unit of Rh. Others run beside it, so its net reaction needn't be the balance.", "net": {"reaction": "Rh(cod)Cp(g) + 69/4 O2(g) → Rh(s) + 13 CO2(g) + 17/2 H2O(g)", "electronic energy, and free energy at 200, 300 and 400 °C with each gas at 1 bar, in eV": {"rev-vdW-DF2": [-71.82, -73.5, -73.93, -74.38], "r²SCAN+rVV10": [-71.09, -72.77, -73.21, -73.66], "optB88-vdW": [-71.87, -73.55, -73.99, -74.43], "RPBE": [-71.04, -72.72, -73.15, -73.6]}, "agreement": "The functionals agree on the sign at 300 °C, where they differ by up to 0.84 eV, or 1% of its mean size.", "by_other_methods": {"about": "Enthalpy at 298 K, partly from measurement. The gases and the solid's free atoms are in each method, in Gaussians, with rev-vdW-DF2's vibrations. The atoms condense by their elements' measured enthalpies of sublimation (CRC Handbook, 2000), and a compound forms from its elements in rev-vdW-DF2. It has no spin–orbit coupling, whose lowering of a heavy atom would put deposition further downhill. No rate or simulation uses it. Against the tabulated enthalpies of 12 reductions of gaseous halides and oxides by H₂, the mean absolute error was 0.46 eV (20% of the mean size) in ωB97M-V, 0.55 (23%) in ωB97M(2) and 0.35 (15%) in CCSD(T). So ωB97M-V missed our pass mark (0.5 eV and 15%). On the 26 reactions by which the slabs' methods were checked, the mean absolute error was 0.72 eV (21% of the mean size) in ωB97M-V, 0.85 (25%) in ωB97M(2) and 0.32 (9.4%) in CCSD(T). On the 3 that burn ligands, the mean absolute error was 1.68 eV (2.7% of the mean size) in ωB97M-V, 1.68 (2.7%) in ωB97M(2) and 0.32 (2.1%) in CCSD(T) (on the 1 that gave a value). No scored case had Rh or Ir.", "enthalpy_at_25_°C_eV": {"CCSD(T)": -76.06, "ωB97M-V": -75.16, "ωB97M(2)": -74.83}}}, "doses": [{"dose": "Rh(cod)Cp", "sum": "Rh(cod)Cp(g) + 15/2 O* → Rh(s) + 3 CCHCHC* + CO2(g) + 11/2 H2O(g)", "steps": [{"step": "Rh(cod)Cp(g) → Rh(cod)(Cp)*", "rev-vdW-DF2": [-1.54, 0.0, 3.7, 3.6, 3.6], "r²SCAN+rVV10": [-1.93, 0.0, 3.7, 3.6, 3.6], "optB88-vdW": [-1.51, 0.0, 3.7, 3.6, 3.6], "RPBE": [0.18, 0.18, -3.3, -2.9, -2.5]}, {"step": "Rh(cod)(Cp)* → Rh(cyclo[CCHCHCHCH])(cod)* + H*", "rev-vdW-DF2": [-1.94, 0.51, 8.7, 9.4, 10.0], "r²SCAN+rVV10": [-2.09, 0.53, 8.5, 9.3, 9.8], "optB88-vdW": [-1.91, 0.46, 9.2, 9.8, 10.3], "RPBE": [-1.05, 0.65, 7.2, 8.2, 8.9], "bonds_at_the_saddle": "C–H 1.43 Å", "log10_prefactor": 13.9}, {"step": "Rh(cyclo[CCHCHCHCH])(cod)* → Rh(cod)* + cyclo[CCHCHCHCH]*", "rev-vdW-DF2": [0.57, 0.72, 5.7, 7.0, 7.9], "r²SCAN+rVV10": [0.56, 0.74, 5.5, 6.8, 7.8], "optB88-vdW": [0.55, 0.67, 6.2, 7.4, 8.3], "RPBE": [0.36, 0.54, 7.6, 8.6, 9.2], "bonds_at_the_saddle": "Rh–C 3.29 Å", "log10_prefactor": 13.3}, {"step": "Rh(cod)* → Rh(cyclo[CH2CH2CHCHCH2CHCHCH])* + H*", "rev-vdW-DF2": [0.12, 0.98, 3.3, 4.9, 6.0], "r²SCAN+rVV10": [0.09, 0.9, 4.1, 5.5, 6.6], "optB88-vdW": [0.18, 1.06, 2.4, 4.2, 5.4], "RPBE": [0.2, 1.36, -0.8, 1.5, 3.2], "bonds_at_the_saddle": "C–H 1.18 Å", "log10_prefactor": 13.5}, {"step": "Rh(cyclo[CH2CH2CHCHCH2CHCHCH])* → Rh* + cyclo[CH2CH2CHCHCH2CHCHCH]*", "note": "Its top is the highest of several saddles.", "rev-vdW-DF2": [0.19, 1.14, 1.4, 3.3, 4.5], "r²SCAN+rVV10": [-0.02, 1.01, 2.8, 4.4, 5.5], "optB88-vdW": [0.3, 1.21, 0.6, 2.6, 4.0], "RPBE": [1.02, 1.96, -7.3, -4.0, -1.6], "bonds_at_the_saddle": "Rh–C 2.02 Å", "log10_prefactor": 13.3}, {"step": "cyclo[CH2CH2CHCHCH2CHCHCH]* → cyclo[CH2CHCHCHCH2CHCHCH]* + H*", "rev-vdW-DF2": [-0.43, 0.4, 9.9, 10.5, 10.9], "r²SCAN+rVV10": [-0.5, 0.38, 10.1, 10.6, 11.0], "optB88-vdW": [-0.34, 0.5, 8.9, 9.6, 10.2], "RPBE": [-0.25, 0.55, 8.4, 9.2, 9.8], "bonds_at_the_saddle": "C–H 1.48 Å", "log10_prefactor": 14.0}, {"step": "cyclo[CH2CHCHCHCH2CHCHCH]* → cyclo[CCHCH2CHCHCHCH2CH]* + H*", "rev-vdW-DF2": [0.06, 0.55, 8.6, 9.4, 10.0], "r²SCAN+rVV10": [0.03, 0.55, 8.5, 9.3, 9.9], "optB88-vdW": [0.13, 0.62, 7.8, 8.7, 9.4], "RPBE": [0.11, 0.61, 7.9, 8.8, 9.5], "bonds_at_the_saddle": "C–H 1.62 Å", "log10_prefactor": 14.2}, {"step": "cyclo[CCHCH2CHCHCHCH2CH]* → cyclo[CCCH2CHCHCHCH2CH]* + H*", "rev-vdW-DF2": [-0.12, 0.45, 9.4, 10.1, 10.5], "r²SCAN+rVV10": [-0.14, 0.46, 9.3, 10.0, 10.4], "optB88-vdW": [-0.06, 0.51, 8.8, 9.5, 10.1], "RPBE": [-0.08, 0.5, 8.9, 9.6, 10.1], "bonds_at_the_saddle": "C–H 1.57 Å", "log10_prefactor": 14.0}, {"step": "cyclo[CCCH2CHCHCHCH2CH]* → cyclo[CCCH2CHCHCCH2CH]* + H*", "rev-vdW-DF2": [-0.08, 0.58, 8.2, 9.0, 9.6], "r²SCAN+rVV10": [-0.11, 0.59, 8.0, 8.9, 9.5], "optB88-vdW": [0.08, 0.73, 6.6, 7.7, 8.5], "RPBE": [0.13, 0.79, 6.0, 7.2, 8.1], "bonds_at_the_saddle": "C–H 1.52 Å", "log10_prefactor": 14.1}, {"step": "cyclo[CCCH2CHCHCCH2CH]* → cyclo[CCCH2CHCHCCHCH]* + H*", "rev-vdW-DF2": [-0.29, 0.53, 9.0, 9.7, 10.3], "r²SCAN+rVV10": [-0.36, 0.49, 9.4, 10.1, 10.6], "optB88-vdW": [-0.18, 0.66, 7.6, 8.6, 9.3], "RPBE": [-0.19, 0.64, 7.9, 8.8, 9.5], "bonds_at_the_saddle": "C–H 1.49 Å", "log10_prefactor": 14.4}, {"step": "cyclo[CCCH2CHCHCCHCH]* → cyclo[CCCHCHCCHCHCH]* + H*", "rev-vdW-DF2": [-0.32, 0.69, 7.0, 8.1, 8.8], "r²SCAN+rVV10": [-0.42, 0.64, 7.4, 8.4, 9.2], "optB88-vdW": [-0.28, 0.76, 6.1, 7.4, 8.3], "RPBE": [-0.28, 0.75, 6.2, 7.5, 8.3], "bonds_at_the_saddle": "C–H 1.48 Å", "log10_prefactor": 14.1}, {"step": "cyclo[CCCHCHCCHCHCH]* → CCHCHCHCCHCHC*", "rev-vdW-DF2": [-0.56, 0.98, 3.1, 4.8, 6.1], "r²SCAN+rVV10": [-0.74, 0.96, 3.2, 4.9, 6.2], "optB88-vdW": [-0.52, 1.02, 2.5, 4.4, 5.7], "RPBE": [-0.53, 1.0, 2.8, 4.6, 5.9], "bonds_at_the_saddle": "C–C 1.95 Å", "log10_prefactor": 13.4}, {"step": "CCHCHCHCCHCHC* → CHCHCHC* + CCHCHC*", "rev-vdW-DF2": [0.26, 1.37, -0.4, 2.1, 3.9], "r²SCAN+rVV10": [0.2, 1.45, -1.3, 1.3, 3.2], "optB88-vdW": [0.35, 1.34, -0.1, 2.3, 4.1], "RPBE": [0.24, 1.23, 1.1, 3.3, 4.9], "bonds_at_the_saddle": "C–C 1.98 Å", "log10_prefactor": 14.1}, {"step": "Rh* → Rh(s)", "reaction_energy_eV": {"rev-vdW-DF2": -1.55, "r²SCAN+rVV10": -1.62, "optB88-vdW": -1.47, "RPBE": -1.36}}, {"step": "CHCHCHC* → CCHCHC* + H*", "times": "2", "rev-vdW-DF2": [-0.25, 0.33, 10.8, 11.2, 11.5], "r²SCAN+rVV10": [-0.31, 0.3, 11.0, 11.4, 11.7], "optB88-vdW": [-0.21, 0.38, 10.2, 10.7, 11.1], "RPBE": [-0.23, 0.36, 10.4, 10.9, 11.3], "bonds_at_the_saddle": "C–H 1.57 Å", "log10_prefactor": 14.1}, {"step": "cyclo[CCHCHCHCH]* + H* → (Cp)*", "rev-vdW-DF2": [-0.69, 0.45, 8.5, 9.4, 10.0], "r²SCAN+rVV10": [-0.66, 0.5, 8.0, 8.9, 9.6], "optB88-vdW": [-0.74, 0.44, 8.5, 9.4, 10.0], "RPBE": [-0.74, 0.44, 8.5, 9.4, 10.0], "bonds_at_the_saddle": "C–H 1.71 Å", "log10_prefactor": 13.3}, {"step": "(Cp)* + O* → cyclo[CH(O)CHCHCHCH]*", "rev-vdW-DF2": [0.99, 1.55, -3.7, -0.8, 1.2], "r²SCAN+rVV10": [1.1, 1.67, -5.0, -1.9, 0.3], "optB88-vdW": [0.97, 1.53, -3.5, -0.6, 1.4], "RPBE": [0.95, 1.61, -4.4, -1.4, 0.7], "bonds_at_the_saddle": "O–C 1.89 Å", "log10_prefactor": 12.8}, {"step": "cyclo[CH(O)CHCHCHCH]* → CHCHCHCHCHO*", "rev-vdW-DF2": [-0.4, 0.67, 6.6, 7.7, 8.6], "r²SCAN+rVV10": [-0.53, 0.69, 6.4, 7.6, 8.5], "optB88-vdW": [-0.37, 0.67, 6.5, 7.7, 8.6], "RPBE": [-0.3, 0.68, 6.4, 7.6, 8.5], "bonds_at_the_saddle": "C–C 2.02 Å", "log10_prefactor": 13.7}, {"step": "CHCHCHCHCHO* → CHCHCHCHCO* + H*", "rev-vdW-DF2": [-0.44, 0.36, 10.7, 11.1, 11.4], "r²SCAN+rVV10": [0.35, 10.8, 11.2, 11.5], "optB88-vdW": [-0.35, 0.44, 9.8, 10.4, 10.8], "RPBE": [-0.46, 0.35, 10.8, 11.2, 11.5], "bonds_at_the_saddle": "C–H 1.49 Å", "log10_prefactor": 14.3}, {"step": "CHCHCHCHCO* → CCHCHCHCO* + H*", "rev-vdW-DF2": [0.01, 0.6, 8.4, 9.3, 9.9], "r²SCAN+rVV10": [-0.09, 0.59, 8.4, 9.3, 10.0], "optB88-vdW": [0.09, 0.68, 7.5, 8.6, 9.3], "RPBE": [0.07, 0.63, 8.0, 9.0, 9.7], "bonds_at_the_saddle": "C–H 1.56 Å", "log10_prefactor": 14.5}, {"step": "CCHCHCHCO* → CHCHCHC* + CO*", "rev-vdW-DF2": [-0.66, 0.7, 6.7, 8.0, 8.8], "r²SCAN+rVV10": [-0.68, 0.77, 6.0, 7.3, 8.3], "optB88-vdW": [-0.6, 0.71, 6.6, 7.9, 8.8], "RPBE": [-0.77, 0.53, 8.6, 9.5, 10.1], "bonds_at_the_saddle": "C–C 1.82 Å", "log10_prefactor": 14.1}, {"step": "CO* + O* → CO2*", "rev-vdW-DF2": [0.95, 1.43, -2.1, 0.6, 2.5], "r²SCAN+rVV10": [1.12, 1.54, -3.2, -0.3, 1.7], "optB88-vdW": [0.86, 1.39, -1.6, 1.0, 2.9], "RPBE": [0.38, 1.36, -1.2, 1.3, 3.1], "bonds_at_the_saddle": "O–C 1.78 Å", "log10_prefactor": 13.2}, {"step": "CO2* → CO2(g)", "rev-vdW-DF2": [0.17, 0.17, 12.3, 12.4, 12.5], "r²SCAN+rVV10": [0.27, 0.27, 11.3, 11.6, 11.8], "optB88-vdW": [0.23, 0.23, 11.7, 11.9, 12.1], "RPBE": [-0.11, 0.0, 13.0, 13.1, 13.1], "log10_prefactor": 14.0}, {"step": "H* + O* → OH*", "times": "11", "rev-vdW-DF2": [0.29, 1.29, 0.6, 2.9, 4.5], "r²SCAN+rVV10": [0.29, 1.4, -0.6, 1.9, 3.7], "optB88-vdW": [0.25, 1.3, 0.4, 2.8, 4.4], "RPBE": [0.3, 1.27, 0.8, 3.1, 4.7], "bonds_at_the_saddle": "O–H 1.36 Å", "log10_prefactor": 14.2}, {"step": "2 OH* → H2O* + O*", "times": "11/2", "rev-vdW-DF2": [-0.26, 0.11, 12.1, 12.2, 12.2], "r²SCAN+rVV10": [-0.11, 0.26, 10.5, 10.9, 11.1], "optB88-vdW": [-0.26, 0.11, 12.1, 12.2, 12.2], "RPBE": [-0.53, 0.0, 13.0, 13.1, 13.1], "bonds_at_the_saddle": "O–H 1.32 Å, H–O 1.14 Å", "log10_prefactor": 13.2}, {"step": "H2O* → H2O(g)", "times": "11/2", "rev-vdW-DF2": [0.5, 0.5, 10.1, 10.8, 11.3], "r²SCAN+rVV10": [0.64, 0.64, 8.6, 9.6, 10.2], "optB88-vdW": [0.51, 0.51, 10.0, 10.7, 11.2], "RPBE": [0.08, 0.08, 13.0, 13.1, 13.1], "log10_prefactor": 15.2}]}, {"dose": "O2", "sum": "3 CCHCHC* + 69/4 O2(g) → 12 CO2(g) + 3 H2O(g) + 15/2 O*", "steps": [{"step": "O2(g) → O2*", "times": "69/4", "rev-vdW-DF2": [-1.7, 0.0, 5.2, 5.1, 5.1], "r²SCAN+rVV10": [-1.71, 0.0, 5.2, 5.1, 5.1], "optB88-vdW": [-1.73, 0.0, 5.2, 5.1, 5.1], "RPBE": [-0.92, 0.0, 5.2, 5.1, 5.1]}, {"step": "O2* → 2 O*", "times": "69/4", "rev-vdW-DF2": [-2.72, 0.09, 12.3, 12.4, 12.5], "r²SCAN+rVV10": [-2.93, 0.15, 11.6, 11.9, 12.0], "optB88-vdW": [-2.72, 0.08, 12.4, 12.5, 12.6], "RPBE": [-2.58, 0.11, 12.0, 12.2, 12.3], "bonds_at_the_saddle": "O–O 1.65 Å", "log10_prefactor": 13.2}, {"step": "CCHCHC* + O* → CCHCHCO*", "times": "3", "rev-vdW-DF2": [0.0, 1.73, -4.7, -1.5, 0.8], "r²SCAN+rVV10": [0.07, 1.94, -6.9, -3.3, -0.8], "optB88-vdW": [-0.02, 1.65, -3.8, -0.8, 1.4], "RPBE": [-0.1, 1.61, -3.4, -0.4, 1.7], "bonds_at_the_saddle": "C–O 1.89 Å", "log10_prefactor": 13.8}, {"step": "CCHCHCO* → CHCHC* + CO*", "times": "3", "rev-vdW-DF2": [-0.43, 0.87, 4.9, 6.5, 7.6], "r²SCAN+rVV10": [0.92, 4.3, 6.0, 7.2], "optB88-vdW": [-0.42, 0.87, 4.9, 6.5, 7.6], "RPBE": [-0.56, 0.68, 6.9, 8.1, 9.0], "bonds_at_the_saddle": "C–C 1.80 Å", "log10_prefactor": 14.1}, {"step": "CHCHC* → CCHC* + H*", "times": "3", "rev-vdW-DF2": [0.23, 0.75, 6.4, 7.6, 8.4], "r²SCAN+rVV10": [0.19, 0.75, 6.4, 7.6, 8.4], "optB88-vdW": [0.32, 0.84, 5.5, 6.8, 7.8], "RPBE": [0.29, 0.81, 5.8, 7.1, 8.0], "bonds_at_the_saddle": "C–H 1.63 Å", "log10_prefactor": 14.2}, {"step": "CCHC* → CHC* + C*", "times": "3", "rev-vdW-DF2": [-0.02, 1.13, 2.1, 4.2, 5.6], "r²SCAN+rVV10": [-0.18, 1.13, 2.2, 4.2, 5.6], "optB88-vdW": [0.04, 1.13, 2.2, 4.2, 5.6], "RPBE": [0.07, 1.18, 1.6, 3.7, 5.2], "bonds_at_the_saddle": "C–C 2.15 Å", "log10_prefactor": 14.1}, {"step": "CHC* → CH* + C*", "times": "3", "rev-vdW-DF2": [-0.45, 0.87, 3.6, 5.2, 6.3], "r²SCAN+rVV10": [-0.57, 0.85, 3.9, 5.4, 6.5], "optB88-vdW": [-0.45, 0.86, 3.7, 5.2, 6.3], "RPBE": [-0.42, 0.87, 3.6, 5.1, 6.3], "bonds_at_the_saddle": "C–C 2.29 Å", "log10_prefactor": 12.8}, {"step": "CH* + O* → HCO*", "times": "3", "rev-vdW-DF2": [0.4, 1.68, -4.6, -1.5, 0.7], "r²SCAN+rVV10": [0.52, 1.84, -6.3, -2.9, -0.4], "optB88-vdW": [0.36, 1.69, -4.6, -1.5, 0.7], "RPBE": [0.28, 1.66, -4.4, -1.3, 0.9], "bonds_at_the_saddle": "C–O 1.81 Å", "log10_prefactor": 13.3}, {"step": "HCO* → CO* + H*", "times": "3", "rev-vdW-DF2": [-1.08, 0.34, 10.3, 10.8, 11.2], "r²SCAN+rVV10": [-1.15, 0.31, 10.7, 11.2, 11.5], "optB88-vdW": [-1.01, 0.39, 9.8, 10.4, 10.9], "RPBE": [-1.15, 0.35, 10.2, 10.8, 11.2], "bonds_at_the_saddle": "C–H 1.19 Å", "log10_prefactor": 13.9}, {"step": "C* + O* → CO*", "times": "6", "rev-vdW-DF2": [-0.96, 1.84, -6.1, -2.7, -0.3], "r²SCAN+rVV10": [-0.79, 2.03, -8.2, -4.4, -1.8], "optB88-vdW": [-1.0, 1.84, -6.1, -2.7, -0.3], "RPBE": [-1.24, 1.8, -5.7, -2.4, 0.0], "bonds_at_the_saddle": "C–O 1.86 Å", "log10_prefactor": 13.5}, {"step": "CO* + O* → CO2*", "times": "12", "values": "as above"}, {"step": "CO2* → CO2(g)", "times": "12", "values": "as above"}, {"step": "H* + O* → OH*", "times": "6", "values": "as above"}, {"step": "2 OH* → H2O* + O*", "times": "3", "values": "as above"}, {"step": "H2O* → H2O(g)", "times": "3", "values": "as above"}]}]}, "competing_reactions": {"fastest_steps_of_each_reactant_and_ligand": {"Rh(cod)(Cp)*": [{"step": "Rh(cod)(Cp)* → Rh(cyclo[CCHCHCHCH])(cod)* + H*", "values": "as above"}, {"step": "Rh(cod)(Cp)* → Rh(cod)* + (Cp)*", "note": "Its top isn't a converged saddle, but is held where a learned potential's was.", "rev-vdW-DF2": [-2.05, 7.8, 8.6, 9.2], "r²SCAN+rVV10": [-2.19, 0.5, 7.6, 8.4, 9.0], "optB88-vdW": [-2.1, 0.4, 8.7, 9.3, 9.8], "RPBE": [-1.43, 0.6, 6.5, 7.5, 8.2], "log10_prefactor": 12.8}, {"step": "Rh(cod)(Cp)* → Rh(cyclo[CH2CH2CHCHCH2CHCHCH])(Cp)* + H*", "rev-vdW-DF2": [-1.56, 0.83, 5.7, 7.0, 8.0], "r²SCAN+rVV10": [-1.82, 0.88, 5.2, 6.6, 7.6], "optB88-vdW": [-1.47, 0.77, 6.3, 7.5, 8.4], "RPBE": [-0.27, 0.9, 5.0, 6.4, 7.5], "bonds_at_the_saddle": "C–H 1.56 Å", "log10_prefactor": 14.3}, {"step": "Rh(cod)(Cp)* → Rh(cod)Cp(g)", "rev-vdW-DF2": [1.54, 1.54, 1.6, 4.4, 6.3], "r²SCAN+rVV10": [1.93, 1.93, -2.5, 1.0, 3.5], "optB88-vdW": [1.51, 1.51, 2.0, 4.8, 6.6], "RPBE": [-0.18, 0.0, 13.0, 13.1, 13.1], "log10_prefactor": 18.0}], "O2*": [{"step": "O2* → 2 O*", "values": "as above"}, {"step": "O2* → O2(g)", "rev-vdW-DF2": [1.7, 1.7, -1.0, 2.1, 4.2], "r²SCAN+rVV10": [1.71, 1.71, -1.1, 2.0, 4.1], "optB88-vdW": [1.73, 1.73, -1.3, 1.8, 3.9], "RPBE": [0.92, 0.92, 7.3, 8.9, 10.0], "log10_prefactor": 17.0}], "cod*": [{"step": "cod* → cyclo[CH2CH2CHCHCH2CHCHCH]* + H*", "rev-vdW-DF2": [-0.63, 0.23, 11.5, 11.7, 11.9], "r²SCAN+rVV10": [-0.7, 0.22, 11.5, 11.7, 11.9], "optB88-vdW": [-0.54, 0.31, 10.6, 11.0, 11.3], "RPBE": [-0.46, 0.35, 10.1, 10.6, 11.0], "bonds_at_the_saddle": "C–H 1.33 Å", "log10_prefactor": 13.7}, {"step": "cod* + O* → cyclo[CH2CH2CHCHCH2CHCHCH]* + OH*", "rev-vdW-DF2": [-0.34, 1.02, 3.6, 5.3, 6.5], "r²SCAN+rVV10": [-0.41, 1.09, 2.9, 4.7, 6.0], "optB88-vdW": [-0.29, 1.12, 2.6, 4.4, 5.8], "RPBE": [-0.16, 1.18, 1.9, 3.9, 5.3], "bonds_at_the_saddle": "C–H 1.42 Å, H–O 1.44 Å", "log10_prefactor": 14.3}, {"step": "cod* → cod(g)", "rev-vdW-DF2": [2.06, 2.06, -3.5, 0.4, 3.1], "r²SCAN+rVV10": [2.57, 2.57, -9.0, -4.1, -0.8], "optB88-vdW": [1.95, 1.95, -2.3, 1.3, 3.9], "RPBE": [-0.06, 0.0, 13.0, 13.1, 13.1], "log10_prefactor": 18.5}], "(Cp)*": [{"step": "(Cp)* → cyclo[CCHCHCHCH]* + H*", "rev-vdW-DF2": [0.69, 1.13, 2.8, 4.7, 6.0], "r²SCAN+rVV10": [0.66, 1.16, 2.6, 4.5, 5.9], "optB88-vdW": [0.74, 1.19, 2.3, 4.2, 5.6], "RPBE": [0.74, 1.19, 2.3, 4.2, 5.6], "bonds_at_the_saddle": "C–H 1.71 Å", "log10_prefactor": 14.7}, {"step": "(Cp)* → CHCHCHCHCH*", "rev-vdW-DF2": [0.36, 1.14, 1.6, 3.6, 5.0], "r²SCAN+rVV10": [0.31, 1.17, 1.3, 3.3, 4.8], "optB88-vdW": [0.44, 1.2, 0.9, 3.0, 4.5], "RPBE": [1.23, 0.6, 2.8, 4.3], "bonds_at_the_saddle": "C–C 1.99 Å", "log10_prefactor": 13.6}, {"step": "(Cp)* + O* → cyclo[CCHCHCHCH]* + OH*", "rev-vdW-DF2": [0.98, 1.73, -3.6, -0.7, 1.5], "r²SCAN+rVV10": [0.95, 1.82, -4.6, -1.4, 0.8], "optB88-vdW": [1.0, 1.76, -4.0, -0.9, 1.2], "RPBE": [1.04, 1.77, -4.0, -1.0, 1.2], "bonds_at_the_saddle": "C–H 1.57 Å, H–O 1.13 Å", "log10_prefactor": 14.6}]}, "the_precursor_alone": {"about": "One dose and purge of the precursor on the clean face at 400 °C, in rev-vdW-DF2's simulation.", "gases_given_off_less_taken_up_per_nm2": {"H2(g)": 7.0, "Rh(cod)Cp(g)": -1.3}, "left_on_each_nm2": {"CCHCHC*": 4.2, "C*": 0.19}, "one_of_its_routes": "Rh(cod)Cp(g) → Rh(s) + 13/4 CCHCHC* + 21/4 H2(g)", "steps": [{"step": "Rh(cod)Cp(g) → Rh(cod)(Cp)*", "values": "as above"}, {"step": "Rh(cod)(Cp)* → Rh(cyclo[CCHCHCHCH])(cod)* + H*", "values": "as above"}, {"step": "Rh(cyclo[CCHCHCHCH])(cod)* → Rh(cod)* + cyclo[CCHCHCHCH]*", "values": "as above"}, {"step": "Rh(cod)* → Rh(cyclo[CH2CH2CHCHCH2CHCHCH])* + H*", "values": "as above"}, {"step": "Rh(cyclo[CH2CH2CHCHCH2CHCHCH])* → Rh* + cyclo[CH2CH2CHCHCH2CHCHCH]*", "values": "as above"}, {"step": "cyclo[CH2CH2CHCHCH2CHCHCH]* → cyclo[CH2CHCHCHCH2CHCHCH]* + H*", "values": "as above"}, {"step": "cyclo[CH2CHCHCHCH2CHCHCH]* → cyclo[CCHCH2CHCHCHCH2CH]* + H*", "values": "as above"}, {"step": "cyclo[CCHCH2CHCHCHCH2CH]* → cyclo[CCCH2CHCHCHCH2CH]* + H*", "values": "as above"}, {"step": "cyclo[CCCH2CHCHCHCH2CH]* → cyclo[CCCH2CHCHCCH2CH]* + H*", "values": "as above"}, {"step": "cyclo[CCCH2CHCHCCH2CH]* → cyclo[CCCH2CHCHCCHCH]* + H*", "values": "as above"}, {"step": "cyclo[CCCH2CHCHCCHCH]* → cyclo[CCCHCHCCHCHCH]* + H*", "values": "as above"}, {"step": "cyclo[CCCHCHCCHCHCH]* → CCHCHCHCCHCHC*", "values": "as above"}, {"step": "cyclo[CCHCHCHCH]* → CHCHCHCHC*", "rev-vdW-DF2": [-0.57, 0.85, 4.3, 5.8, 6.9], "r²SCAN+rVV10": [-0.67, 0.87, 4.1, 5.6, 6.7], "optB88-vdW": [-0.51, 0.9, 3.8, 5.4, 6.5], "RPBE": [-0.5, 0.89, 3.9, 5.4, 6.6], "bonds_at_the_saddle": "C–C 1.98 Å", "log10_prefactor": 13.3}, {"step": "CHCHCHCHC* → CCHCHCHC* + H*", "rev-vdW-DF2": [-0.23, 0.39, 10.6, 11.1, 11.6], "r²SCAN+rVV10": [-0.3, 0.35, 11.0, 11.5, 11.9], "optB88-vdW": [-0.21, 0.42, 10.2, 10.8, 11.3], "RPBE": [-0.27, 0.37, 10.8, 11.3, 11.7], "bonds_at_the_saddle": "C–H 1.50 Å", "log10_prefactor": 14.5}, {"step": "CCHCHCHC* → CHCHCHC* + C*", "times": "3/4", "rev-vdW-DF2": [0.58, 1.68, -4.7, -1.6, 0.5], "r²SCAN+rVV10": [0.44, 1.68, -4.7, -1.7, 0.5], "optB88-vdW": [0.71, 1.69, -4.8, -1.8, 0.4], "RPBE": [0.76, 1.72, -5.2, -2.0, 0.2], "bonds_at_the_saddle": "C–C 2.31 Å", "log10_prefactor": 13.1}, {"step": "Rh* → Rh(s)", "values": "as above"}, {"step": "CCHCHCHCCHCHC* → CHCHCHC* + CCHCHC*", "times": "5/4", "values": "as above"}, {"step": "CHCHCHC* → CCHCHC* + H*", "times": "2", "values": "as above"}, {"step": "C* + H* → CH*", "times": "1/2", "rev-vdW-DF2": [-0.28, 0.74, 5.5, 6.9, 7.8], "r²SCAN+rVV10": [-0.17, 0.82, 4.7, 6.2, 7.3], "optB88-vdW": [-0.35, 0.74, 5.5, 6.9, 7.9], "RPBE": [-0.37, 0.73, 5.6, 7.0, 8.0], "bonds_at_the_saddle": "C–H 1.61 Å", "log10_prefactor": 13.4}, {"step": "CH* + C* → CHC*", "times": "1/4", "rev-vdW-DF2": [0.45, 1.33, -1.1, 1.3, 3.1], "r²SCAN+rVV10": [0.57, 1.42, -2.1, 0.5, 2.4], "optB88-vdW": [0.45, 1.31, -1.0, 1.5, 3.2], "RPBE": [0.42, 1.3, -0.8, 1.6, 3.3], "bonds_at_the_saddle": "C–C 2.29 Å", "log10_prefactor": 13.0}, {"step": "CHC* + CH* → CHCHC*", "times": "1/4", "rev-vdW-DF2": [0.07, 1.21, 0.1, 2.3, 3.9], "r²SCAN+rVV10": [0.16, 1.35, -1.4, 1.2, 2.9], "optB88-vdW": [0.0, 1.17, 0.5, 2.7, 4.2], "RPBE": [0.01, 1.19, 0.3, 2.5, 4.1], "bonds_at_the_saddle": "C–C 2.00 Å", "log10_prefactor": 13.0}, {"step": "CCHCHCHC* + CHCHC* → CCHCHCHCCHCHC*", "times": "1/4", "rev-vdW-DF2": [-0.22, 1.1, 1.2, 3.2, 4.7], "r²SCAN+rVV10": [-0.16, 1.21, -0.1, 2.2, 3.8], "optB88-vdW": [-0.2, 1.08, 1.4, 3.4, 4.8], "RPBE": [-0.06, 1.16, 0.5, 2.7, 4.2], "bonds_at_the_saddle": "C–C 2.01 Å", "log10_prefactor": 12.9}, {"step": "2 H* → H2*, with no saddle by assumption", "times": "21/4", "note": "Many starts of H2* fell apart as they relaxed on the learned potential PET-MAD, so the simulation lets it split and rejoin with no saddle, beside any path that has one. DFT didn't test that.", "reaction_energy_eV": {"rev-vdW-DF2": 0.57, "r²SCAN+rVV10": 0.62, "optB88-vdW": 0.53, "RPBE": 0.53}}, {"step": "H2* → H2(g)", "times": "21/4", "rev-vdW-DF2": [9.4, 10.2, 10.7], "r²SCAN+rVV10": [0.65, 0.65, 7.4, 8.6, 9.3], "optB88-vdW": [0.39, 0.39, 10.3, 10.9, 11.3], "RPBE": [0.22, 0.22, 12.0, 12.3, 12.6], "log10_prefactor": 14.3}]}, "by_thermodynamics": {"about": "Each reactant's most favourable overall reaction by itself or with the film, whatever its rate, among the calculated solids and this network's gases, by rev-vdW-DF2's free energy at 300 °C.", "Rh(cod)Cp": {"reaction": "Rh(cod)Cp(g) → Rh(s) + 35/4 C(s) + 17/4 CH4(g)", "electronic energy, and free energy at 200, 300 and 400 °C with each gas at 1 bar, in eV": {"rev-vdW-DF2": [-5.31, -7.59, -8.02, -8.43], "r²SCAN+rVV10": [-5.47, -7.75, -8.17, -8.58], "optB88-vdW": [-5.5, -7.78, -8.2, -8.61], "RPBE": [-4.63, -6.91, -7.34, -7.74]}, "agreement": "The functionals agree on the sign at 300 °C, where they differ by up to 0.86 eV, or 11% of its mean size."}, "O2": {"reaction": "Rh(s) + O2(g) → RhO2(s)", "electronic energy, and free energy at 200, 300 and 400 °C with each gas at 1 bar, in eV": {"rev-vdW-DF2": [-2.83, -1.84, -1.65, -1.45], "r²SCAN+rVV10": [-3.03, -2.04, -1.85, -1.66], "optB88-vdW": [-3.05, -2.07, -1.87, -1.68], "RPBE": [-1.83, -0.85, -0.65, -0.46]}, "agreement": "The functionals agree on the sign at 300 °C, where they differ by up to 1.22 eV, or 81% of its mean size."}}, "decomposition_in_the_gas": {"method": "Single points in Gaussian bases in our DFT code, on PBE0-D3(BJ) structures, for the single steps that a search with the learned potential OrbMol-v2 found likeliest. Saddles have transition-state theory's rates, and bonds that break without one a ceiling, from rejoining at every collision. The rates are for 10 Pa of the vapour in 100 Pa of N2, and are forward ones alone, so less is lost where the products rejoin. Surfaces, chains and routes of several steps aren't counted, and can be far faster. Against 5 measured rates of silanes' and aluminium alkyls' eliminations at high pressure, the rates were off by a mean factor of 18.1 in ωB97M-V, 19.8 in PBE0-D3(BJ) and 86.0 in r²SCAN-D4. As free-energy barriers, in ωB97M-V, 8 differences between them of over 0.2 eV (0.68 on average) were 29% off, and 100% had the right sign. So ωB97M-V missed our pass mark (tenfold, with differences under 50% off and 85% right in sign). No transition metal's rate was checked, nor the slowing at low pressure. These rates aren't in the simulation.", "Rh(cod)Cp": {"fastest_at_400_°C": "Rh(cod)Cp → RhCp + cod", "doubts": ["A cyclic diene can pass its hydrogens to the metal and on to another ligand, or lose them as H2, in several steps, which the total lacks.", "Some of these results are doubtful; see the notes after them."], "log10 of a ceiling on the calculated channels' forward rate per second at 200, 300 and 400 °C": {"ωB97M-V": [-16.3, -9.9, -5.5], "PBE0-D3(BJ)": [-18.6, -11.9, -7.1], "r²SCAN-D4": [-21.1, -14.0, -8.9], "ωB97M(2)": [-23.5, -15.9, -10.6], "CCSD(T)": [-22.4, -15.0, -9.7]}, "notes_on_the_results": {"doubts": ["The fastest channel, Rh(cod)Cp → RhCp + cod, needs a change of spin, so its real rate may be lower by many powers of ten.", "ωB97M-V's energy of Rh(cod)Cp → RhCp + cod is 55 kJ/mol below CCSD(T)'s 396 (both electronic), so the main value is unsure."]}}, "O2": {"fastest_at_400_°C": "O2 → 2 O", "log10 of a ceiling on the calculated channels' forward rate per second at 200, 300 and 400 °C": {"ωB97M-V": [-48.3, -38.7, -32.0], "PBE0-D3(BJ)": [-49.1, -39.4, -32.5], "r²SCAN-D4": [-51.4, -41.2, -34.1], "ωB97M(2)": [-47.9, -38.4, -31.7], "CCSD(T)": [-45.8, -36.6, -30.2]}}}}, "simulated_growth": {"about": "Simulated every 25 °C. Growth is the metal's atoms a nm² in the last cycle, and counts from 0.15. It's unlimited, as in chemical vapour deposition, if it's over 30 or if a dose of the precursor by itself still deposits over a quarter as much after 200 to 1,900 s of it, on the shared steps, which lack any traps or routes that this cycle's add. That deposit may then still be changing, by tenfold or more. What one reactant deposits otherwise is named at about that share, and etching is a net loss of the metal. Such rates assume an endless supply of gas. Self-limited growth needn't be saturated, since the cycle may clear the residues that stop a reactant by itself. A window is where growth is self-limited, the metal's share of the deposit is within 9 at.% of the film's, the precursor doesn't go on depositing with its residues, and no foreign solid is named. One is named only if it's favoured at the end of every dose (in unlimited growth, of the precursor's), among the elements and the incomplete set of compounds, nearly all binary, that were calculated. The face also has to hold over one atom a nm² of each of its foreign elements, even if only in whole ligands, so a solid may be favoured within a window too. Of several, the one that gains most for each of its atoms is named, though another may be more stable. Wherever growth passed those tests as self-limited, up to five cycles were also run with the precursor's dose 100 times as long, and likewise with that of any co-reactant with Al or Zn. The precursor's part of a deposit is its metal, and that co-reactant's is all the rest. Unless that part was then under 4.5 atoms a nm², or under 7.5 times the usual growth, whole runs followed with the dose 10 and 100 times as long, and one that swings gives its mean. A rise from one length to the next is steep if each usual dose's length adds over 0.15 atoms a nm², and over a quarter of the usual growth. Growth doesn't count as self-limited where that part passes 45 atoms a nm² (80 for the precursor on a metal, with a co-reactant of Si or B, or with one of Al or Zn where the precursor alone deposits under 0.15) with or after a steep rise, even if it then levels off. Where the hundredfold dose gave under 45, but over 13.5 and over 22.5 times the usual growth, a dose 1,000 times as long was run too, which counts only if its own rise is steep. All those runs start from the clean face, which a longer dose can poison sooner, so a rise can be missed. The amounts are given up to 400 °C, and not for the further runs. All four functionals put every checked deposition from a halide, a carbonyl or RuO4 too far uphill, by about half of its enthalpy's mean size, so a lack of growth, or etching, may be false even where they agree.", "doubt": "The precursor's carbon has no sink in the model's main runs, so any that stays shuts the face, and limits the growth by assumption. A lack of deposition by the precursor alone, or a window's upper end, is therefore no sign that it's stable. In the other limit, if its carbon can also become graphite with no barrier, which may be too easy, the precursor alone first goes on depositing at 375 °C in rev-vdW-DF2. Only bare C atoms and chains become graphite, so any other fragments can jam the face, and delay that by over 100 K. RhO2 leaves as fast as its vapour pressure in the model allows at 350 to 400 °C in RPBE. That rate is an upper bound, and the pressure can be several powers of ten off, so any etching, onset or end of growth there is unsure. Up to 400 °C the film is etched as RhO2 in only some functionals (375 to 400 °C in RPBE), so that may be their error. At 375 °C that gas's vapour pressure is about 1e-17 Pa in rev-vdW-DF2, 1e-23 Pa in r²SCAN+rVV10, 1e-18 Pa in optB88-vdW and 1e-5 Pa in RPBE. Whether rev-vdW-DF2 has a window rests on which adsorbates are assumed to crowd each other.", "rev-vdW-DF2": {"outcomes": {"50 °C": "no growth of Rh, with solid RhO2 favoured", "75 to 100 °C": "no growth of Rh, with solid C favoured", "125 to 175 °C": "no growth of Rh, with solid RhO2 favoured", "200 to 650 °C": "self-limited growth"}, "°C": [100, 150, 200, 250, 300, 350, 400], "Rh in a cycle": [0, 0, 1.5, 1.7, 1.6, 1.6, 1.7], "Rh from the precursor alone, with no sink for its carbon": [0, 0, 0, 0, 0, 0, 0], "Rh from the precursor alone, if its residues can form solids, and its carbon graphite, with no barrier": [0, 0, 0, 0, 0, 0, 1.6], "C left in broken ligands by its first dose": [8.2, 8.2, 9.7, 18, 18, 18, 17], "at_175_°C_where_the_cycles_give_no_growth": {"left_on_each_nm2": {"O*": 14, "RhO(cod)*": 2.4, "CCHC*": 0.22}}}, "r²SCAN+rVV10": {"outcomes": {"50 to 75 °C": "no growth of Rh, with solid Rh2O3 favoured", "100 to 175 °C": "no growth of Rh, with solid C favoured", "200 °C": "self-limited growth, with solid C favoured", "225 to 650 °C": "self-limited growth"}, "°C": [100, 150, 200, 250, 300, 350, 400], "Rh in a cycle": [0, 0, 0.7, 1.7, 1.7, 1.7, 1.6], "Rh from the precursor alone, with no sink for its carbon": [0, 0, 0, 0, 0, 0, 0], "Rh from the precursor alone, if its residues can form solids, and its carbon graphite, with no barrier": [0, 0, 0, 0, 0, 0, 0.73], "C left in broken ligands by its first dose": [8.3, 8.7, 10, 18, 18, 18, 18], "at_175_°C_where_the_cycles_give_no_growth": {"left_on_each_nm2": {"O*": 14, "CCHC*": 1.7, "RhO(cod)*": 1.7}, "most_limiting_step": "None was confirmed. Making Rh(Cp)* → Rh* + (Cp)* ten times faster both ways raises the growth a few cycles later from 1.4e-07 to 4.9e-07, the most of 39 tried that pile up no residue, but that gain fades. Over the last 20 of 200 more cycles the mean growth is 5.8e-09 with that haste, and 1.3e-08 without. No other step was followed so long."}}, "optB88-vdW": {"outcomes": {"50 to 100 °C": "no growth of Rh, with solid C favoured", "125 to 200 °C": "no growth of Rh, with solid RhO2 favoured", "225 to 650 °C": "self-limited growth"}, "°C": [100, 150, 200, 250, 300, 350, 400], "Rh in a cycle": [0, 0, 0, 1.8, 1.8, 1.7, 1.8], "Rh from the precursor alone, with no sink for its carbon": [0, 0, 0.023, 0, 0, 0, 0], "Rh from the precursor alone, if its residues can form solids, and its carbon graphite, with no barrier": [0, 0, 0.023, 0, 0, 0.0087, 0.7], "C left in broken ligands by its first dose": [8.4, 8.6, 9.2, 18, 18, 18, 18], "at_200_°C_where_the_cycles_give_no_growth": {"left_on_each_nm2": {"O*": 14, "RhO(cod)*": 2.3, "CCHC*": 0.34}}}, "RPBE": {"outcomes": {"50 to 325 °C": "no growth of Rh, with solid RhO2 favoured", "350 °C": "no growth of Rh", "375 to 650 °C": "etching"}, "°C": [100, 150, 200, 250, 300, 350, 400], "Rh in a cycle": [0, 0, 0, 0, 0, -0.074, -1.5], "Rh from the precursor alone, with no sink for its carbon": [0, 0, 0, 0, 0, 0, 0], "Rh from the precursor alone, if its residues can form solids, and its carbon graphite, with no barrier": [0, 0, 0, 0, 0, 0, 0], "C left in broken ligands by its first dose": [0, 0, 0, 0, 0, 0, 0], "at_350_°C_where_the_cycles_give_no_growth": {"left_on_each_nm2": {"O*": 8.0}}}, "rev-vdW-DF2, if every adsorbate crowds every other": {"50 to 75 °C": "no growth of Rh, with solid RhO2 favoured", "100 to 325 °C": "no growth of Rh, with solid C favoured", "350 to 400 °C": "self-limited growth, with solid C favoured", "425 °C": "no growth of Rh, with solid RhO2 favoured", "450 to 650 °C": "self-limited growth"}}, "one_simulated_cycle": {"about": "Cycle 3 of rev-vdW-DF2's simulation at 300 °C, on each nm². Only the largest amounts are given.", "doses": [{"dose": "Rh(cod)Cp", "gases_given_off_less_taken_up": {"H2(g)": 5.1, "H2O(g)": 4.4, "CO2(g)": 2.2, "Rh(cod)Cp(g)": -1.6, "CO(g)": 0.86}, "left_after_its_purge": {"O*": 4.0, "CCHCHC*": 2.9, "CCHC*": 1.2, "CCHCHCHCCHCHC*": 0.39}}, {"dose": "O2", "gases_given_off_less_taken_up": {"O2(g)": -25, "CO2(g)": 18, "H2O(g)": 4.0, "H2(g)": 0.45}, "left_after_its_purge": {"O*": 14}}]}, "simulated_window_up_to_400_°C": {"rev-vdW-DF2": "200 to 400 °C", "r²SCAN+rVV10": "225 to 400 °C", "optB88-vdW": "225 to 400 °C", "RPBE": "none", "agreement": "The functionals disagree on whether there is one.", "rev-vdW-DF2, if every adsorbate crowds every other": "none", "rev-vdW-DF2, if the steps whose tops weren't found have no barrier": "200 to 400 °C", "what the precursor's own deposition leaves of each window if its carbon can also become graphite with no barrier": {"rev-vdW-DF2": "200 to 350 °C", "r²SCAN+rVV10": "225 to 375 °C", "optB88-vdW": "225 to 375 °C"}, "caveat": "Within rev-vdW-DF2's window, a long dose of the precursor by itself favours solid C. It might go on decomposing on that solid, which the model can't show, so a real window may end far lower.", "solids_within_a_cycle": "At 300 °C rev-vdW-DF2 favours solid C after Rh(cod)Cp, by 0.87 eV an atom; and RhO2 after O2, by 0.40 eV an atom. The model keeps such atoms on top, for another dose to remove, so a real film may be less pure, or that solid.", "self-limited growth, without the window's other conditions": {"rev-vdW-DF2": "200 to 400 °C", "r²SCAN+rVV10": "200 to 400 °C", "optB88-vdW": "225 to 400 °C", "RPBE": "none"}}}